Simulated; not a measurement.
{"formula": "ZnGa2S4", "space_group": "P-42m", "property": "point defect", "of": {"defect": "Ga on Zn's site"}, "method": {"name": "DD-RSH-CAM supercell at one k-point, with the atoms held where r²SCAN left them after a search in PBEsol, and corrected for its size", "program": "VASP 6.6.1, with our DFT code for the band gap and the permittivities, and pydefect 0.10.1 for the correction"}, "notes": ["Charges from +1 to −1 were calculated, in a supercell of 56 atoms whose images lie 10.8 Å apart. There, at one mean-value k-point, away from Γ, VASP relaxed eleven defect structures with PBEsol, and then, with r²SCAN, the best at each charge that the defect held. A relaxation stops, often at its first step in the second functional, once it is predicted to gain under 4 meV more in the first or 8 meV in the second, and that gain is counted. One that runs out of steps may have up to 50 meV left. The size correction (after Kumagai and Oba) uses a static permittivity of 8.5 to 9.1 by axis.", "Only the nearest neighbours are listed, so longer bonds may be left out.", "The remaining notes are on the crystal's structure and ground state.", "A real form can lie above another if it is made at high pressure or temperature. DFT can also misrank two forms, as r²SCAN puts rutile above anatase, and hcp Co above bcc.", "The gap in r²SCAN is typically 20 to 30% too narrow, by our tests."], "caution": "Some of these results are doubtful; see the notes after them.", "values": {"host_band_gap_eV": 3.75, "stable_charges": [1, -1], "further_charges_may_be_stable": true, "transition_levels": [{"charges": "+1/-1", "above_valence_band_eV": 3.66, "below_conduction_band_eV": 0.1}]}, "structure": {"cell": {"a": 5.191, "c": 5.387}, "sites": [["Zn", "1a", 0, 0, 0], ["Ga", "2f", 0.5, 0, 0.5], ["S", "4n", 0.2621, 0.2621, 0.2453]], "relaxed_in": "r²SCAN", "starting_structure": "a calculated one from the Materials Project"}, "ground_state": {"method": "r²SCAN", "program": "our DFT code", "energy_above_hull_meV_per_atom": 9, "magnetic_order": "none"}, "notes_on_the_results": {"notes": ["VASP then ran DD-RSH-CAM on three of the defect's structures and on the perfect cell, with the atoms held. Those are the states that were stable in r²SCAN or might become so, and the hybrid hasn't tested any other charge. The valence-band top is the perfect cell's highest level, moved by r²SCAN's step from its k-point to the true top, and the gap of 3.8 eV is DD-RSH-CAM's by our DFT code. DD-RSH-CAM's share of exact exchange falls from 100% at short range to 18% at long range, which is the inverse of the crystal's electronic permittivity, and is half way between at 0.4 Å.", "As the Fermi level rises through the gap, the defect's charge goes from +1 to −1. (+1/−1) lies 3.66 eV above the valence-band top and 0.10 eV below the conduction-band bottom. It takes more than one electron at once, but there the charge 0 lies 0.06 eV higher by a hydrogen-like estimate, so near that a negative U isn't shown.", "Counting from the valence-band top, the study from r²SCAN's energies, in HSE06's gap of 3.2 eV, has (+1/0) at 3.00 eV. That puts (+1/0) 0.17 eV below HSE06's conduction-band bottom. That study's energy at a charge of 0 isn't plain r²SCAN's, whose self-interaction tends to spread a carrier. The trapped electron's energy is taken from its orbital, as calculated in the same structure without that carrier. Not all of that study's levels are settled.", "At a charge of +1, it has 4 S at 2.29 Å, where Zn had 4 S at 2.33 Å. At a charge of −1, it has 3 S at 2.44 to 2.53 Å and 2 Ga at 2.79 to 2.90 Å, where Zn had 4 S at 2.33 Å (of which 1 S is now 3.59 Å away), and lies 1.4 Å off the site.", "No starting structure put a second electron into the first one's distortion, so a state with two may lie lower than any here, which would deepen its level or add one.", "A charge of 0 came out stable in r²SCAN, and here its energy is only an estimate, so the level that skips it may be false.", "The level (+1/−1) lies so near the conduction-band bottom that the charge −1 may not be stable.", "The remaining notes are on the crystal's structure and ground state.", "The crystal lies 9 meV per atom above another structure of this formula, one from the Materials Project in space group I-4."], "on_the_method": {"known_error": "This sort of defect wasn't checked systematically, but donors' levels deeper than 0.1 eV were 0.4 eV from measured ones on average, and anion vacancies' 0.2 eV."}}, "run_times": {"this_property": ["Our DFT code, r²SCAN DFPT permittivity and Born charges with their ground state (7 atoms, 96 k-points, further k-points of its own for the field's response): 44 s on 4 vCPUs (AMD EPYC).", "Our DFT code, RPA@r²SCAN dielectric matrix at one q-point with its ground state (7 atoms, 4 k-points, 1,303 empty bands, 150 eV screening cutoff): 28 s on 16 vCPUs (Intel Xeon).", "Our DFT code, DD-RSH-CAM single point (7 atoms, 54 k-points): 18 s on 16 vCPUs (Intel Xeon).", "Our DFT code, DD-RSH-CAM's screened stand-in single point with band energies, 2 runs (7 atoms, 54 k-points): 24 s (bands at 1 k-point) and 25 s (bands at 4 k-points) on 16 vCPUs.", "Our DFT code, r²SCAN single point (7 atoms, 54 k-points): 8 s on 4 vCPUs (Intel Xeon).", "Our DFT code, HSE06 single point with band energies, 2 runs (7 atoms, 54 k-points): 19 s (bands at 1 k-point) and 43 s (bands at 4 k-points) on 16 vCPUs (Intel Xeon).", "Our DFT code, r²SCAN single point with band energies (7 atoms, 128 k-points, bands at 4 k-points): 9 s on 4 vCPUs (Intel Xeon).", "Our DFT code, r²SCAN DFPT Γ-point phonons, permittivity and Born charges with their ground state (7 atoms, 96 k-points, further k-points of its own for the field's response): 44 s on 4 vCPUs (AMD EPYC 9R45).", "pydefect, finite-size charge corrections, 18 runs: 2 to 4 s each on 4 vCPUs, summing to 48 s.", "Its runs, timed or not, include those on the perfect crystal, and the semilocal search for the defect's structures."]}}